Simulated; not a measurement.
{"formula": "TiTe", "space_group": "P6_3/mmc", "property": "phonon-limited electrical resistivity", "method": {"name": "An attempt at harmonic phonons and their coupling to the electrons by linear response in r²SCAN, without spin–orbit coupling", "program": "dft", "known_error": "In our tests, several metals that have been made had an imaginary phonon in PBEsol, and of the 48 that didn't, three had one in r²SCAN."}, "notes": ["The run wasn't on the structure given, but on the one to which it relaxes again in r²SCAN without moments.", "The remaining notes are on the crystal's structure and ground state.", "A real form can lie above another if it is made at high pressure or temperature. DFT can also misrank two forms, as r²SCAN puts rutile above anatase, and hcp Co above bcc."], "caution": "The crystal's structure or ground state is in some doubt; see the notes after the results.", "structure": {"cell": {"a": 3.93, "c": 6.932}, "sites": [["Ti", "2a", 0, 0, 0], ["Te", "2c", "1/3", "2/3", 0.25]], "relaxed_in": "r²SCAN", "starting_structure": "a measured one from the Crystallography Open Database"}, "values": {"resistivity_300K_microohm_cm": null}, "ground_state": {"method": "r²SCAN", "program": "dft", "energy_above_hull_meV_per_atom": 57, "magnetic_order": "antiferromagnetic", "kind_of_order_is_decided_in_this_method": false}, "notes_on_the_results": {"notes": ["No value is given. The ground state has moments, which a run in PBEsol didn't keep, and this calculation is of the crystal without them.", "In r²SCAN it has an imaginary harmonic phonon, of 6.9i meV at q = (0.5, 0, 0) in the reciprocal axes of the cell that is given. The crystal may distort, or be held by its atoms' own motion, or the functional may be wrong. In that phonon, Ti has 81% of the atoms' mean square displacement and Te 19%. That displacement is 80% in the plane of a and b and 20% along c. Of the mean square motion between Ti and its nearest neighbours (Te), 5% is along the bonds and the rest across them. The run stops at the first phonon past about 2.5i meV, so any that it hadn't reached may be more strongly imaginary. There were 2 runs, in which the phonons' mesh, the k-points and the Fermi surface's mesh stood for supercells of the following widths. At 11, 33 and 89 Å, some phonons came out imaginary between the calculated wavevectors. At 14, 29 and 101 Å, a calculated phonon was imaginary, at 6.9i meV.", "The remaining notes are on the crystal's structure and ground state.", "Its volume ends 13% larger and its cell's c ends 8% longer than in the measured structure from which it began, which is beyond the usual error.", "Another structure of this formula, one built by analogy with a form of ZrTe, in space group Pnma, lies 15 meV per atom below the crystal.", "The magnetic order is undecided, since the states that were compared may fill their orbitals differently. Only some starts reach its moments, and DFT often gives such a metal moments that the real one lacks, so this one's may not be real.", "In its magnetic order, a distortion strains the crystal by up to 0.6%, which is averaged out in the structure that is given."]}, "run_times": {"this_property": ["r²SCAN single point (4 atoms, 144 k-points): 5 s on 4 vCPUs (AMD EPYC).", "r²SCAN relaxation (4 atoms, 600 k-points, 6 steps): 13 s on 4 vCPUs (AMD EPYC).", "r²SCAN relaxation (4 atoms, 3,240 k-points, 5 steps): 12 s on 16 vCPUs (AMD EPYC).", "r²SCAN DFPT electron–phonon coupling with its ground state, Boltzmann resistivity and Eliashberg equations, stopped early after an imaginary phonon, 2 runs (4 atoms): 5.6 min (256 k-points, 32-point q-mesh) and 15 min (486 k-points, 18-point q-mesh) on 16 vCPUs (AMD EPYC).", "Together these used 5.5 vCPU-hours."]}}